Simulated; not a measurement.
{"subject": "Diffusion of one Co adatom on Mo(110), with half a layer of O in threefold hollows (2×1)", "series": ["Adatoms on Mo(110), with half a layer of O in threefold hollows (2×1), in which the adatom changes"], "substrate": "The cell has Mo₆₄O₈ and one adatom, in 10.89 × 10.89 Å at 109°, and is 23.3 Å high. The slab was cut from the bulk crystal, with 4 atomic layers. The lowest 2 are held at the bulk's places. Its lattice constants are r²SCAN+rVV10's. The pattern of O is borrowed from W(110). The clean slab was relaxed in each semilocal method, also from one random shake, which found nothing lower by over 0.02 eV.", "method": {"r²SCAN+rVV10": "Plane-wave PAW in the DFT code, with a cutoff of 570 eV (the middle of a smooth one), 3 × 3 k-points centred on Γ, Gaussian smearing of 0.15 eV extrapolated to zero, and a dipole correction. Spin is collinear, with a free moment. Each site and saddle is converged to 0.03 eV/Å on DFT's own forces, and each saddle's DFT curvature along its path is negative or nearly zero, unless a doubt says otherwise. Forces had an SCF tolerance of 1e-6 eV an atom, which is looser than the default. Each energy had the default, and the program's search for lower electronic states.", "rev-vdW-DF2": "Converged in the same way in the same cell, with a cutoff of 510 eV. Its points began at r²SCAN+rVV10's, and it had no search of its own for other sites or paths.", "RPBE": "Converged in the same way in the same cell, with a cutoff of 510 eV. r²SCAN+rVV10's points didn't give its barriers, so it had a search of its own, from those paths.", "search": "The learned potential PET-MAD-S v1.6.0, corrected to this case's 105 r²SCAN+rVV10 points, proposed the structures. From 18 unlike places it found 4 sites and traced 11 paths between sites. Exchange with the surface's atoms isn't covered. Every energy here is DFT's, but which sites a saddle joins, and the stability of each point in other directions, rest on that corrected potential.", "left_out": "The energies have no zero-point or thermal part, and no spin–orbit coupling. The cell is neutral, and the surface has no defects but those named."}, "known_errors": ["Against 87 measured barriers on flat faces, mostly of metals, r²SCAN+rVV10's median error is 26% (0.08 eV), more often too high than too low, which misses our mark of 20%. Between cases that share an adatom or a substrate and differ by over 0.1 eV, it has the right order in 169 of 186 pairs, with a mean error of 47% of the mean difference. The measurements have errors too, and those of different laboratories sometimes differ severalfold. Only 9 of them aren't on metals (Ge(001), Si(001), TiO2(110), graphene), and there the median error is 31% (0.09 eV), or 26% in PBEsol.", "Against 26 measured adsorption energies of metal atoms, nearly all on metals, r²SCAN+rVV10's median error is 26% (0.53 eV; always guessing the measured median gives 15%), and it binds too strongly in 21. That misses our mark of 10%.", "A harder search from other starts, begun on another potential, was made for 19 random cases of this sort (4 slower ones, on the less symmetric faces above all, had not ended, and may do worse). It changed 1 of 18 barriers by over 0.03 eV (+0.12 eV), and 3 more had a value in only one of the searches. Rearranged structures are only met by chance, and it met one over 0.1 eV below the usual search's lowest in 4 of those cases. In one its lowest site was 0.1 eV (3%) lower.", "Thicker or wider slabs of this sort weren't tried with an adatom."], "meanings": "An adsorption energy is from the clean slab and the free atom, and is negative where the atom binds. A barrier for hopping is the highest saddle on the lowest route that was found from the adatom's lowest site to a copy of it, less that site's energy. A structure counts as rearranged, and not as a site, if an atom of the slab has left its place, or if the adatom lies over 2 Å below where it would touch the slab from above (by covalent radii).", "energies_eV": {"barrier for hopping, in the easiest direction": {"r²SCAN+rVV10": 0.571, "rev-vdW-DF2": 0.697, "RPBE": 0.604}, "barrier for hopping, in any other direction": {"r²SCAN+rVV10": 1.051, "rev-vdW-DF2": 0.947, "RPBE": 1.319}, "adsorption energy": {"r²SCAN+rVV10": -3.395, "rev-vdW-DF2": -3.694, "RPBE": -2.835}}, "agreement_between_methods": ["The barrier for hopping spans 0.126 eV among these 3 methods, or 20% of their mean size.", "The adsorption energy spans 0.859 eV among these 3 methods, or 26% of their mean size.", "They agree on the sign of each energy that more than one of them gives."], "rates_per_second": {"about": "At 25, 100, 250 and 400 °C, for crossing one copy of that saddle from the site that its barrier counts from, by transition-state theory with no tunnelling or recrossing. Every method takes r²SCAN+rVV10's prefactors, which treat the adatom alone, on a held slab, as a quantum harmonic oscillator. The prefactors haven't been checked against measurements, and an error of 0.1 eV in a barrier changes a rate 49-fold at 25 °C and 5.6-fold at 400 °C.", "hopping, in the easiest direction": {"prefactor": "5.0e12, 4.9e12, 4.9e12, 4.9e12 (from vibrations of 3.2, 4.6 and 5.9 THz at the site, and 3.2 and 5.6 THz across the saddle)", "r²SCAN+rVV10": "1.1e3, 9.6e4, 1.5e7, 2.6e8", "rev-vdW-DF2": "8.2e0, 1.9e3, 9.4e5, 2.9e7", "RPBE": "3.1e2, 3.4e4, 7.4e6, 1.5e8", "fastest_over_slowest": "1.3e2, 50, 16, 8.8"}, "hopping, in any other direction": {"prefactor": "5.0e12, 4.9e12, 4.9e12, 4.9e12 (assumed to be that for hopping in the easiest direction, so these rates may be tenfold off or more)", "r²SCAN+rVV10": "8.5e-6, 3.2e-2, 3.7e2, 6.6e4", "rev-vdW-DF2": "4.9e-4, 8.0e-1, 3.7e3, 4.0e5", "RPBE": "2.5e-10, 7.6e-6, 9.6e-1, 6.5e2", "fastest_over_slowest": "1.9e6, 1.1e5, 3.8e3, 6.1e2"}}, "routes_in_r²SCAN+rVV10": {"barrier for hopping, in the easiest direction": "On the corrected potential the route has 1 move, of 2.7 Å, and advances by (-0.9, 2.6) Å.", "barrier for hopping, in any other direction": "On the corrected potential the route has 4 moves, of 2.3, 0.8, 0.5 and 2.8 Å, and advances by (4.5, 2.6) Å."}, "sites_and_saddles_in_r²SCAN+rVV10": {"lowest site": {"nearest_neighbours_A": "1 O at 2.11, 1 Mo at 2.44, 1 Mo at 2.49, 1 Mo at 2.65, 1 Mo at 2.90", "height_over_the_clean_slab's_outermost_atom_A": 0.68, "most_displaced_atom_of_the_slab": "O, by 0.15 Å", "adatom's_Bader_charge_e": 0.18, "adatom's_Hirshfeld_moment_muB": 1.95, "cell's_moment_muB": 1.86, "change_in_the_work_function_eV": -0.4, "atoms_around_the_adatom_A": "Co 0.00 0.00 0.00; O -1.98 -0.46 -0.57; Mo -0.69 -1.46 -1.83; Mo 1.06 1.32 -1.82; Mo -1.55 1.20 -1.79; Mo 1.92 -1.26 -1.77; O 2.51 2.15 -0.64; O -1.22 -3.07 -0.67; O 3.41 -0.44 -0.65; O -2.99 2.12 -0.66; Mo 0.22 -0.06 -4.04; Mo -3.49 -1.23 -1.85"}, "saddle of the hop in the easiest direction": {"energy_over_the_lowest_site_eV": 0.571, "nearest_neighbours_A": "1 Mo at 2.43, 1 Mo at 2.51", "height_over_the_clean_slab's_outermost_atom_A": 0.94, "most_displaced_atom_of_the_slab": "O, by 0.09 Å", "adatom's_Bader_charge_e": 0.18, "adatom's_Hirshfeld_moment_muB": 2.1, "cell's_moment_muB": 2.08, "change_in_the_work_function_eV": -0.56, "adatom's_rough_share_of_the_motion_along_the_path": 0.96, "atoms_around_the_adatom_A": "Co 0.00 0.00 0.00; Mo 1.17 0.16 -2.13; Mo -1.49 0.03 -2.03; O -2.06 -1.64 -0.89; O 2.62 0.98 -0.90; O -2.93 0.98 -0.92; Mo -0.57 -2.53 -2.02; Mo 0.21 2.68 -2.08; Mo 2.03 -2.42 -2.08; O 3.48 -1.60 -0.92; O 1.64 3.54 -0.92; Mo -2.38 2.60 -2.04"}, "saddle of the hop in another direction": {"energy_over_the_lowest_site_eV": 1.051, "nearest_neighbours_A": "1 O at 1.89, 1 Mo at 2.46, 1 Mo at 2.49", "height_over_the_clean_slab's_outermost_atom_A": 0.85, "most_displaced_atom_of_the_slab": "O, by 0.91 Å, with its neighbours 1 Mo at 1.85, 1 Co at 1.89 Å", "adatom's_Bader_charge_e": 0.38, "adatom's_Hirshfeld_moment_muB": 2.03, "cell's_moment_muB": 2.1, "change_in_the_work_function_eV": -0.36, "adatom's_rough_share_of_the_motion_along_the_path": 0.42, "atoms_around_the_adatom_A": "Co 0.00 0.00 0.00; O -1.65 -0.87 -0.27; Mo -0.48 1.21 -2.09; Mo 0.40 -1.47 -1.97; O -1.89 2.05 -0.87; Mo 2.07 1.18 -1.95; O -0.12 -3.09 -0.85; Mo -2.46 -1.35 -1.86; Mo 2.95 -1.34 -2.03; Mo -3.32 1.21 -2.05; O 3.51 2.06 -0.82"}}, "in_the_other_searches": {"RPBE": {"lowest site": {"nearest_neighbours_A": "1 O at 2.14, 1 Mo at 2.43, 1 Mo at 2.49, 1 Mo at 2.68, 1 Mo at 2.85", "size_of_the_adatom's_moment_muB": 1.67}, "saddle of the easiest hop": {"nearest_neighbours_A": "1 Mo at 2.37, 1 Mo at 2.45", "size_of_the_adatom's_moment_muB": 1.79}}}, "clean_surface": {"work_function_eV": {"r²SCAN+rVV10": 5.16, "rev-vdW-DF2": 5.37, "RPBE": 5.03}, "top_layer's_d_band_centre_from_the_Fermi_level_eV": {"r²SCAN+rVV10": {"Mo": -0.33}}}, "free_atom": {"moment_muB": {"r²SCAN+rVV10": 3.0, "rev-vdW-DF2": 3.0, "RPBE": 3.0}}, "notes_on_the_results": {"doubts": ["The methods give the adatom unlike spins at its lowest site, with 1.9 μB in r²SCAN+rVV10, 0.3 μB in rev-vdW-DF2 and 1.7 μB in RPBE."]}, "run_times": ["r²SCAN+rVV10 relaxation of a clean slab (72 atoms): 1,120 s on 16 vCPUs (AMD EPYC).", "search for sites and paths on the learned potential PET-MAD-S v1.6.0 (73 atoms): 535 s on 8 vCPUs (Intel Xeon).", "r²SCAN+rVV10 single points that steer the search in the DFT code, 19 runs (73 atoms): 16 to 33 s each on one H100.", "search for sites and paths on the learned potential PET-MAD-S v1.6.0, corrected to the DFT points so far (73 atoms): 274 s on 16 vCPUs (Intel Xeon).", "search for sites and paths on the learned potential PET-MAD-S v1.6.0, corrected to the DFT points so far, 10 runs (73 atoms): 252 to 890 s each on 8 vCPUs (AMD EPYC, Intel Xeon).", "r²SCAN+rVV10 points that settle a minimum, and its search for lower states, in the DFT code, 6 runs (73 atoms): 76 to 200 s each on one H100.", "r²SCAN+rVV10 points that settle a saddle, and its search for lower states, in the DFT code, 5 runs (73 atoms): 73 to 155 s each on one H100.", "r²SCAN+rVV10 single point of a clean slab, with the search for lower states, in the DFT code (72 atoms): 972 s on 16 vCPUs (AMD EPYC).", "r²SCAN+rVV10 states of a free atom in the DFT code (1 atoms): 275 s on 8 vCPUs (AMD EPYC).", "r²SCAN+rVV10 single points for the adatom's vibrations in the DFT code, 2 runs (73 atoms): 54 to 63 s each on one H100.", "rev-vdW-DF2 relaxation of a clean slab, 2 runs (72 atoms): 62 to 429 s each on 16 vCPUs (AMD EPYC, Intel Xeon).", "rev-vdW-DF2 single point of a clean slab, with the search for lower states, in the DFT code (72 atoms): 368 s on 16 vCPUs (Intel Xeon).", "rev-vdW-DF2 states of a free atom in the DFT code (1 atoms): 67 s on 8 vCPUs (AMD EPYC).", "rev-vdW-DF2 points that settle a saddle, and its search for lower states, in the DFT code, 4 runs (73 atoms): 56 to 118 s each on one H100.", "rev-vdW-DF2 points that settle a minimum, and its search for lower states, in the DFT code (73 atoms): 105 s on one H100.", "RPBE relaxation of a clean slab, 2 runs (72 atoms): 64 to 455 s each on 16 vCPUs (AMD EPYC, Intel Xeon).", "RPBE single point of a clean slab, with the search for lower states, in the DFT code (72 atoms): 380 s on 16 vCPUs (Intel Xeon).", "RPBE states of a free atom in the DFT code (1 atoms): 26 s on 8 vCPUs (AMD EPYC).", "RPBE points that settle a saddle, and its search for lower states, in the DFT code, 6 runs (73 atoms): 59 to 96 s each on one H100.", "RPBE points that settle a minimum, and its search for lower states, in the DFT code (73 atoms): 59 s on one H100.", "RPBE single points that steer the search in the DFT code, 8 runs (73 atoms): 17 to 25 s each on one H100."]}